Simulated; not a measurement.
{"film": "amorphous SnO₂", "defect": "one added H", "series": "Added H atoms in amorphous SnO₂, from site to site", "method": "Plane-wave PAW DFT in our DFT code, at the one k-point (¼, ¼, ¼) and at the film's own fixed lattice. r²SCAN found the structures, with the middle of a smooth cutoff at 330 eV in the searches and then at 540 eV. HSE06, DD-PBE0 and HISS are single points at those structures, at 510 eV. DD-PBE0 has 1/ε∞ = 0.259 of exact exchange, by the film's calculated ε∞, and HISS is a double range-separated hybrid. An even number of electrons was relaxed without spin, and then tested for a lower magnetic state in r²SCAN, but in the hybrids only at saddles with a narrow gap. \"HSE06, relaxed\" is no single point, but has each structure converged again in HSE06. At each charge DFT relaxed starting structures about the site, and for a full shell that stayed there a learned potential proposed more. The lowest form at the site was taken, which needn't be the lowest in the cell. Where hops were searched, it then settled, step by step, into any lower minimum that it reaches with its electrons kept, either over less than 0.2 eV or, if that minimum is no hop away, by a way no higher than its lowest hop. Values are for the settled form unless they say otherwise. H was searched throughout one sphere, of radius 3.5 Å about an O, so its forms lie at different places. At +1 it's a hydroxyl. At −1 it was searched as H⁻ on metal, and separately as a hydroxyl beside two electrons that metals trap within 4.2 Å of the H, and a level takes the lower of those in each method unless it says otherwise. That second search mostly began by drawing two metals together as the O between them made way, or by making room for a lone pair on any Sn, Sb or Ge. It had no learned potential, hops or settling, so how fast its form arises is unknown, and charge 0 wasn't started from it. A formation energy has the Fermi level at the conduction edge, counts O from ½O₂ and H from ½H₂ at rest, and has Kumagai and Oba's correction for a charge's images. A level (q/q′) is the Fermi level at which those charges tie. Levels are counted from the same method's conduction edge in the perfect cell, with its atoms at rest, so a negative one is in the gap and a positive one in the band. That edge is at Γ, from a 2×2×2 mesh. Electrons that spread over more than a quarter of the atoms are the band's, and give no value. Atoms' shares and charges, lengths and harmonic wavenumbers are r²SCAN's. A free energy adds the ideal gas and three modes for each atom that comes or goes, and no other change in the film's vibrations or edges. To see whether the glass itself had relaxed, each full shell's form was undone, with any missing O put back in the best of up to 25 holes. A form one hop away wasn't, and may include such a gain. It's the end of one of the lowest few hops, and others may end lower. A metal counts as bonded to O and to H within 2.6 and 2.35 Å for Sn. A bond to O is broken or made if it passes that by 0.15 Å on both sides. Coordinates are in Å from the O, the vacant site, the H or the middle of two H.", "film's_making": "The film is modelled by 6 cubic and periodic cells of 156 atoms, with no surface and no hydrogen of their own. They're fully oxidised (Sn at +4), so no cation dopes them, and they have no carriers. A learned potential cooled each from a melt, at 30 K/ps from 1,900 to 700 K, at no pressure. r²SCAN relaxed the cells to zero pressure, though a cube keeps a shear stress, mostly of 1 to 2 GPa, and aged them: it put a vacancy (neutral, and +2) or a proton at each O, or a hydride beside each metal atom, relaxed, undid that and relaxed again, and kept forms that were over 0.04 eV lower with no O–O or metal–metal bond. A wider search can still find lower ones. A sputtered or ALD film isn't made so, and its structure may differ.", "known_errors": "A random sample of defects was repeated, across some tens of amorphous oxides of In or Sn with various other cations. At the same structures, 34 r²SCAN levels differed in VASP by 0.03 eV, and 70 formation energies by 0.05 (root mean squares; 2 and 4% of the gap). From each method's conduction edge, 136 levels lay on average 0.53 eV higher in r²SCAN than in the RPA with G₀W₀'s edge, and 0.38 higher in HSE06 (20 and 14% of G₀W₀'s gap). DD-PBE0's and HISS's differed from the RPA's by 2 and 4% of it (root mean squares), though their gaps are 19 and 23% wider. None of those was a one-electron level, or that of a hydroxyl's own search. At 16 sites in ten oxides with other cations than In, Ga and Zn, about 50% more starts were added to r²SCAN's search for a hydroxyl at −1. Fourteen kept their energy within 0.05 eV. One came out 0.09 eV higher, and one 0.74 lower, which lowers its level by about a third of r²SCAN's gap. The following tests are of the same methods in amorphous In–Ga–Zn oxides. At 34 sites r²SCAN's search was repeated with twice the effort and another seed. Of their 60 forms, 49 kept their energy within 0.05 eV. Seven came out lower, by up to 0.4 eV (about 30% of r²SCAN's gap), and four higher, by up to 0.75. Forms in five compositions were relaxed again in cells eight times as large, in r²SCAN at the lower cutoff and with no new search. Some bare vacancies then gave their electrons to the band, and fell by 0.4 to 1.5 eV (30% of r²SCAN's gap or more), so the small cell can hold forms that a film wouldn't. They were all three neutral ones whose filled level lay within 0.3 eV of the conduction edge, three of 13 from there to 0.7, and seven of nine at +1 within 0.6, but none of 13 deeper forms. With electrons kept at the defect, 39 levels moved by 0.05 eV (root mean square; 4% of that gap), and 81 formation energies by 0.06, but 20 others, in which more than five atoms move over 0.5 Å, by 0.18 (15%). Those tests were made before the hydroxyl was searched at −1. With about twice the starts its energy stayed within 0.05 eV at 17 of 24 sites, fell at six, by up to 0.3 eV (about 25% of r²SCAN's gap), and rose at one, by 0.4. A site then also starts from the whole cell's other minima, which lowered about one in eight, by a median of 0.3 eV and up to 1.2. Others may be missed by as much. In cells eight times as large, 20 forms with two electrons trapped beside one H were relaxed again too. Five of the nine whose filled level lay over r²SCAN's conduction edge or within 0.3 eV of it gave them to the band, but none of 11 deeper ones. With their electrons kept, their levels moved by 0.05 eV (root mean square; 3% of r²SCAN's gap). With the hydroxyl, 13 r²SCAN levels differed in VASP by 0.02 eV (2% of the gap), and 11 lay on average 0.57 eV over the RPA's, HSE06's 0.36 over, DD-PBE0's 0.04 under and HISS's 0.06 over (19, 12, 1 and 2% of G₀W₀'s gap). The correction for images puts its whole charge at the H, which by a model of two point charges lowers its level by about 0.02 eV.", "lab_check": "Nothing that this method gives for defects in this film has been checked against measurements. Against six measured amorphous oxides with Sn or Mg, HSE06's gaps were on average 31% too narrow, and HISS's and DD-PBE0's 12 and 15% off (root mean squares). What follows is of the same method in oxides of In, Ga and Zn alone. We found no measured thermodynamic level or formation energy of this defect in an amorphous film, so those and their trends with composition are unchecked. r²SCAN and HSE06 make H a shallow donor in crystalline ZnO, In₂O₃ and β-Ga₂O₃, as H or muonium is observed to be, while DD-PBE0 and HISS put its (+1/−1) level 0.3 eV under β-Ga₂O₃'s conduction edge. In dense amorphous InGaZnO₄ each method makes the lowest H⁺ stabler than the lowest H⁻ up to the conduction edge, in all eight cells, and in HSE06 no neutral atom was stable at any of 58 sites, as measured carriers and muons imply. A hydroxyl beside two trapped electrons, which was searched after that check, is stabler than the cell's lowest H⁺ at the edge in one of them in DD-PBE0 and HISS, and in none in r²SCAN or HSE06. With no bar set, H⁻'s filled level there (at the 50 or so sites where it stood out from the valence band) was on average 27% shallower in HSE06 than a measured state that grows with H but may be OH's, and 3 to 6% deeper in HISS and DD-PBE0. Five of hydrogen's harmonic wavenumbers in crystalline ZnO and In₂O₃ were 5.3% from measured ones in r²SCAN (root mean square, with the stretches' anharmonicity taken out), which just misses our bar of 5%. HSE06's gap of amorphous InGaZnO₄ is 21% under measured ones, and DD-PBE0's and HISS's are 8 to 9% over.", "cell": {"atoms": "Sn52 O104", "side_Å": 12.75, "film's_density_g/cm³": 6.41}, "site": "cell 6, site 133, an O that was chosen at random, apart from its cell's others", "cell's_gap_eV": {"r²SCAN": 1.06, "HSE06": 2.06, "DD-PBE0": 2.85, "HISS": 2.99, "HSE06, relaxed": 2.14}, "calculated_static_permittivity_in_the_correction": 13.4, "charges": [{"charge": "+1", "starting_structures": "58, of which 11 went to another place or bonding", "hydrogen_is": "a hydroxyl", "hydrogen": [{"nearest_O_Å": 0.976, "next_O_Å": 2.31, "between_those_O_Å": 2.98, "nearest_O's_metals": "Sn at 2.12 Å (7 O), Sn at 2.32 Å (6 O), Sn at 2.43 Å (6 O)", "Bader_charge_e": 0.61}], "from_the_chosen_site_Å": 2.41, "film's_change": {"furthest_move": "O by 0.26 Å"}, "atoms_within_3.5_Å_xyz": "H 0.00 0.00 0.00; O 0.27 -0.93 -0.12; O 0.47 1.28 1.87; O -1.29 1.96 -0.03; O -1.35 0.01 -2.13; O -2.30 -0.42 1.05; Sn -0.83 -2.08 1.29; Sn 2.54 -0.70 -0.94; Sn -2.67 0.59 -0.65; Sn -0.62 -1.93 -2.02; O 0.80 -1.54 2.43; O 1.21 -1.22 -2.46; O 2.87 -0.05 0.99; O -1.83 -2.59 -0.46", "H's_wavenumbers_cm⁻¹": [3576, 1020, 661], "formation_energy_eV": {"r²SCAN": -1.04, "HSE06": -0.9, "DD-PBE0": -0.56, "HISS": -0.51, "HSE06, relaxed": -0.83}, "of_which_the_images'_correction_in_r²SCAN_eV": 0.12, "to_add_for_a_free_energy_eV": {"for its H, against 0.05 bar of H₂": {"100 °C": 0.44, "250 °C": 0.56}}}, {"charge": "0", "searched_without": "any start from the hydroxyl beside trapped electrons, which with one electron may be a form too, and the lowest", "starting_structures": "2, of which 1 trapped their charge elsewhere in the film and 1 gave electrons to the conduction band", "no_form": "r²SCAN found none here, and the hybrids weren't tried."}, {"charge": "−1", "searched_as": "H⁻ on metal", "starting_structures": "45, of which 4 went to another place or bonding and 19 gave electrons to the conduction band", "hydrogen_is": "H on metal", "hydrogen": [{"nearest_O_Å": 2.677, "its_metals": "Sn at 1.71 Å (5 O)", "Bader_charge_e": -0.29}], "from_the_chosen_site_Å": 3.89, "film's_change": {"furthest_move": "O by 1.77 Å", "move_over_0.5_Å": "3 O", "bonds_broken": "2 Sn–O", "bonds_made": "2 Sn–O"}, "atoms_within_3.5_Å_xyz": "H 0.00 0.00 0.00; Sn 0.03 -1.68 0.33; O 0.99 1.82 1.69; O 0.73 -1.12 2.35; O -1.01 -2.09 -1.46; O -1.08 2.79 -0.32; O 1.54 -1.05 -2.40; O -1.98 -2.14 0.88; O 2.00 -2.33 0.00; O -1.39 0.40 -2.96; Sn -0.22 -1.21 -3.11; Sn 0.24 0.77 3.26", "H's_wavenumbers_cm⁻¹": [1916, 737, 519], "highest_filled_Kohn–Sham_level_with_over_8%_on_H,_where_near_or_over_the_valence_edge_eV": {"HSE06": -2.21, "DD-PBE0": -2.99, "HISS": -3.01}, "formation_energy_eV": {"r²SCAN": 0.85, "HSE06": 0.81, "DD-PBE0": 0.46, "HISS": 0.44, "HSE06, relaxed": 0.72}, "of_which_the_images'_correction_in_r²SCAN_eV": 0.08, "a_lower_form_one_hop_away": {"hop": "from H on metal to a hydroxyl", "barrier_in_r²SCAN_eV": 0.89, "formation_energy_eV": {"r²SCAN": -0.22, "HSE06": -0.3, "DD-PBE0": -0.62, "HISS": -0.47, "HSE06, relaxed": -0.4}}, "to_add_for_a_free_energy_eV": {"for its H, against 0.05 bar of H₂": {"100 °C": 0.31}}}, {"charge": "−1", "searched_as": "a hydroxyl beside two trapped electrons", "starting_structures": "125, of which 64 gave electrons to the conduction band, 12 trapped their charge elsewhere in the film and 14 went to another place or bonding", "hydrogen_is": "a hydroxyl", "hydrogen": [{"nearest_O_Å": 1.015, "next_O_Å": 1.58, "between_those_O_Å": 2.6, "nearest_O's_metals": "Sn at 2.08 Å (6 O), Sn at 2.12 Å (6 O)", "Bader_charge_e": 0.67}], "trapped_electrons": {"of_the_highest_filled_level": "Sn with 4 O has 20% (and gains 0.78 e), Sn with 5 O has 9% (and gains 0.31 e)", "closest_of_those_metals": "Sn–Sn at 2.74 Å, against 4.69 in the perfect film"}, "from_the_chosen_site_Å": 1.66, "film's_change": {"furthest_move": "Sn by 2.04 Å", "move_over_0.5_Å": "1 Sn and 1 O", "bonds_broken": "3 Sn–O", "bonds_made": "1 Sn–O"}, "atoms_within_3.5_Å_xyz": "H 0.00 0.00 0.00; O 0.61 -0.19 0.79; O -0.91 0.36 -1.24; O 0.25 2.61 -0.37; Sn 2.62 0.28 0.94; O -2.02 -1.97 -0.10; Sn 0.25 -1.46 2.45; O 0.52 -2.65 -1.41; Sn -2.32 -0.92 -1.79; Sn -0.56 2.01 -2.25; O 3.03 -1.58 -0.14; O 1.00 -3.01 1.29; O -2.77 1.87 0.94", "H's_wavenumbers_cm⁻¹": [2739, 1223, 823], "trapped_electrons'_Kohn–Sham_level_eV": {"r²SCAN": -0.74, "HSE06": -1.39, "DD-PBE0": -2.13, "HISS": -2.04, "HSE06, relaxed": -1.47}, "formation_energy_eV": {"r²SCAN": 0.34, "HSE06": 0.05, "DD-PBE0": -0.29, "HISS": -0.38, "HSE06, relaxed": 0.0}, "of_which_the_images'_correction_in_r²SCAN_eV": 0.1, "to_add_for_a_free_energy_eV": {"for its H, against 0.05 bar of H₂": {"100 °C": 0.41}}, "relaxed_at_+1,_in_r²SCAN_at_the_lower_cutoff": {"over_the_form_given_at_+1_eV": 0.72, "film's_furthest_atom_from_its_first_place_Å": 1.67}}], "level_(+1/−1)_from_the_conduction_edge_eV": {"r²SCAN": 0.69, "HSE06": 0.48, "DD-PBE0": 0.13, "HISS": 0.07, "HSE06, relaxed": 0.41}, "that_level_with_each_form_at_−1_eV": {"searched as H⁻ on metal": {"r²SCAN": 0.94, "HSE06": 0.85, "DD-PBE0": 0.51, "HISS": 0.48, "HSE06, relaxed": 0.77}, "searched as a hydroxyl beside two trapped electrons": {"r²SCAN": 0.69, "HSE06": 0.48, "DD-PBE0": 0.13, "HISS": 0.07, "HSE06, relaxed": 0.41}}, "that_level_with_the_lower_forms_one_hop_away_eV": {"r²SCAN": 0.41, "HSE06": 0.3, "DD-PBE0": -0.03, "HISS": 0.02, "HSE06, relaxed": 0.21}, "stable_charge_at_the_conduction_edge,_before_any_hop": {"r²SCAN": "+1", "HSE06": "+1", "DD-PBE0": "+1", "HISS": "+1", "HSE06, relaxed": "+1"}, "those_methods_agree_on_it": true, "notes": ["In the first form at −1, it settled outside the places or the bonding that were searched, and the values are for where it went.", "In the first form at −1, the film doesn't go back once the defect is undone, but in r²SCAN stays 0.34 eV over where it began.", "In DD-PBE0, the other charge is the stable one after that hop.", "In the second form at −1, a start whose charge was trapped further off, and so doesn't count as this defect's, lay 0.4 eV lower in the search."], "note_on_the_runs": "A run of rough relaxations has up to four, with the time of all and the steps of the longest.", "run_times": ["rough r²SCAN relaxations of a search, in our DFT code, 67 runs (156 to 157 atoms): 58 to 1,799 s each on 4 vCPUs (AMD EPYC, AMD EPYC 9755, Intel Xeon).", "relaxations with a learned potential, and not DFT, 2 runs (157 atoms): 7 to 8 s each on one shared H100.", "r²SCAN relaxation and single point, in our DFT code, 5 runs (156 to 157 atoms): 130 to 339 s each on 8 vCPUs (AMD EPYC, Intel Xeon).", "single points in HSE06, DD-PBE0, HISS, with the search for lower states, in our DFT code, 4 runs (156 to 157 atoms): 34 to 36 s each on one H100.", "HSE06 relaxation and single point, in our DFT code, 4 runs (156 to 157 atoms): 20 to 22 s each on one H100.", "r²SCAN force constants by finite differences, in our DFT code, 3 runs (157 atoms): 160 to 533 s each on 8 vCPUs (AMD EPYC, AMD EPYC 9755).", "the molecule H₂ in each method, in our DFT code (2 atoms): 61 s on one H200.", "single points in r²SCAN, HSE06, DD-PBE0, HISS, with the search for lower states, in our DFT code (156 atoms): 114 s on one H100.", "single points in HSE06, with the search for lower states, in our DFT code (156 atoms): 35 s on one H100."]}